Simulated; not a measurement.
{"formula": "BaSnF6", "space_group": "R-3", "property": "point defect", "of": {"defect": "Sn vacancy"}, "method": {"name": "r²SCAN supercell at one k-point, searched from several starting structures in PBEsol, corrected for its size, and set against HSE06's band edges", "program": "VASP 6.6.1, with our DFT code for the band edges and the permittivity, and pydefect 0.10.1 for the correction", "known_error": "This sort of defect wasn't checked systematically, but donors' levels deeper than 0.1 eV were 0.4 eV from measured ones on average, and anion vacancies' 0.6 eV; formation energies were 0.5 eV off for Schottky and Frenkel pairs, nearly all in halides, and a like calculation of neutral oxygen vacancies was 0.8 eV off."}, "notes": ["Charges from +2 to −4 were calculated, in a supercell of 64 atoms whose images lie 9.9 Å apart. There, at one mean-value k-point, away from Γ, VASP relaxed 49 defect structures with PBEsol, and then, with r²SCAN, the best at each charge that the defect held. A relaxation stops, often at its first step in the second functional, once it is predicted to gain under 4 meV more in the first or 8 meV in the second, and that gain is counted. One that runs out of steps may have up to 50 meV left. The size correction (after Kumagai and Oba) uses a static permittivity of 8.5 to 8.6 by axis.", "Each charge's spin was chosen at a k-point that splits degenerate levels, and in PBEsol unless another came close there, so a higher one may be the true one. Only the nearest neighbours are listed, so longer bonds may be left out.", "The remaining notes are on the crystal's structure and ground state.", "The gap of a halide in r²SCAN is typically 25 to 35% too narrow, by our tests."], "caution": "Some of these results are doubtful; see the notes after them.", "structure": {"cell": {"a": 7.407, "c": 7.383}, "sites": [["Ba", "3a", 0, 0, 0], ["Sn", "3b", 0, 0, 0.5], ["F", "18f", 0.0669, 0.2346, 0.6657]], "relaxed_in": "r²SCAN", "starting_structure": "a calculated one from the Materials Project"}, "values": {"stable_charges": null, "transition_levels": null, "formation_energy_with_fermi_level_at_valence_band_top_eV": null, "formation_energy_with_fermi_level_in_mid_gap_eV": null}, "ground_state": {"method": "r²SCAN", "program": "our DFT code", "energy_above_hull_meV_per_atom": 0, "magnetic_order": "none"}, "notes_on_the_results": {"notes": ["The band edges are HSE06's, by our DFT code, 7.8 eV apart. Aligned by the mean electrostatic potential, HSE06's valence-band top lies 1.13 eV below r²SCAN's, and its conduction-band bottom 0.34 eV above r²SCAN's, whose gap is 6.38 eV with the supercell's settings. These values leave out spin–orbit coupling, which hardly changes the ground state's gap. Unless it is said below, a deep level stays put while those edges move, so its depth changes by that edge's shift.", "The defect's levels aren't settled, since at a charge of +2, +1 and 0 a run didn't finish or didn't settle.", "The study goes on without counting those runs of the defect, so none of the numbers below is settled. That leaves no calculated state at a charge of +1, though one there may be stable. It may lie far lower, so any formation energy below may be far too high, and any charge beyond those that were calculated is a guess. As the Fermi level rises through the gap, the defect's charge goes from +2 to 0, then −1, then −3, then −4. (+2/0) isn't settled: at a charge of +1, a state that holds its electron may be missing. Whatever that state's energy, the charges +2 and 0 cross 1.94 eV above the valence-band top and 5.90 eV below the conduction-band bottom. The charge of 0 may not be stable at all, since the state at a charge of +1 may lie lower. (0/−1) lies 3.14 eV above the valence-band top and 4.71 eV below the conduction-band bottom. (−1/−3) isn't settled: it comes out 3.37 eV above the valence-band top and 4.48 eV below the conduction-band bottom, but would move towards the trapped hole's level by as much as that one is too deep, divided by its change of charge. The crossing (−1/−4) doesn't depend on that, and lies 4.07 eV above the valence-band top. (−3/−4) lies 5.47 eV above the valence-band top and 2.37 eV below the conduction-band bottom: its hole traps itself on a single F (one with 2 Ba neighbours). That comes from the closed shell's own orbital, counted from the band edge, which avoids the self-interaction that spreads such a carrier. This level moves with that edge, so HSE06's shift is no part of its depth.", "At a charge of −4, its 6 nearest F (at first 1.97 Å away) move about 0.45 Å outwards. At a charge of −1, with one unpaired electron and 96% of the atoms' spin on two F, one F atom nearby moves 1.8 Å, into the empty site, and then has 2 F at 1.72 Å, while 2 other F atoms move 1.2 Å away from the site. At a charge of 0, one F atom nearby moves 3.1 Å away from the site, and then has 1 Sn at 1.99 Å and 2 Ba at 2.80 Å, while 4 other F atoms move 2.1 to 2.7 Å, and 4 atoms have between them formed 2 F–F bonds of 1.48 to 1.68 Å. At a charge of +2, with two unpaired electrons and 83% of the atoms' spin on three F, one F atom nearby moves 1.5 Å, and then has 1 F at 1.44 Å, while 2 other F atoms move 0.9 to 1.1 Å, and 4 atoms have between them formed 2 F–F bonds of 1.43 Å. At a charge of −3 the defect has the trapped hole. 95% of its orbital is on one F. The F's 2 bonds to Ba, of 2.45 to 2.50 Å, lengthen by between 0.43 and 0.49 Å. The angle between those two bonds closes from 136° to 119°.", "Formation energy, not settled: 4.07 eV with the Fermi level in mid-gap (2.09 eV at the valence-band top and −10.07 eV at the conduction-band bottom), under the conditions of growth that favour the defect most, with a chemical potential, counted from the element at 0 K, of −10.05 eV for Sn, in equilibrium with F₂ gas at 1000 K and 1 bar and solid BaF₂ from the Materials Project. Under the conditions that favour it least, it costs 9.78 eV more. Where the energy is below zero, the defect would form until it had moved the Fermi level.", "At a charge of −1 the defect can capture an electron from the conduction-band bottom, which frees 4.39 eV. Its luminescence isn't settled, since its levels aren't, so these numbers are only for information. The atoms then move, by 6.3 amu^½ Å in mass-weighted distance, and give 2.51 eV to phonons, so the emission peaks at 1.88 eV. Of that relaxation, 0.61 eV is the correction for the cell's size, mostly for the ions' polarisation beyond it. The motion and its forces are only those within the cell. By the forces that set off that motion, the phonons' mean energy is 42 meV, and so the Huang–Rhys factor is 60. That makes the band 0.76 eV wide at half its height in the cold, and 0.93 eV at 300 K. The two states' parabolas cross 0.35 eV up, which is the classical barrier to capture without light. Any error in HSE06's gap passes into these energies. This capture is at the level (−1/−2), 3.46 eV above the valence-band top and 4.39 eV below the conduction-band bottom. That isn't among the levels above, since the state at a charge of −2 misses being stable by 0.09 eV where it comes nearest. In that state, one F atom nearby moves 1.8 Å, into the empty site, and then has 2 F at 1.69 to 1.74 Å, while 2 other F atoms move 1.2 Å away from the site.", "At a charge of +2, +1 and 0 at least one starting structure didn't settle, or rearranged the whole cell, and is left out. At a charge of −2 or above, the vacancy's holes can bond the anions around it in many ways. So further starting structures brought those anions together, or moved one towards the empty site. The most promising new structures, if any, were also relaxed in r²SCAN, and count where it finds them clearly lower. A still lower one isn't ruled out."]}, "run_times": {"this_property": ["Our DFT code, r²SCAN single point (8 atoms, 81 k-points): 6 s on 4 vCPUs (AMD EPYC).", "Our DFT code, HSE06 single point (8 atoms, 54 k-points): 15 s on 16 vCPUs (AMD EPYC).", "Our DFT code, r²SCAN single point with band energies (8 atoms, 160 k-points, bands at 4 k-points): 7 s on 4 vCPUs (AMD EPYC).", "Our DFT code, r²SCAN DFPT Γ-point phonons, permittivity and Born charges with their ground state (8 atoms, 81 k-points, further k-points of its own for the field's response): 13 s on 16 vCPUs (AMD EPYC).", "pydefect, finite-size charge corrections, 52 runs: 1 to 4 s each on 4 vCPUs, summing to 2.1 min.", "Its runs, timed or not, include those on the perfect crystal, and any on an element, but not those behind its hull of competing phases."]}}